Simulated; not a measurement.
{"formula": "YScP2", "space_group": "P4/mmm", "property": "optical response and colour of a metal", "method": {"name": "r²SCAN", "program": "dft", "known_error": "In our tests on 21 metals, its reflectance near 633 nm missed the measured one by 4 percentage points in the median, but by 19 to 28 in copper, TiN and AuAl₂, and in an earlier test by 38 in VN."}, "notes": ["The spectrum is that of independent particles, without local fields or spin–orbit coupling. The free electrons' damping isn't calculated, but taken as 0.1 eV. The transitions between bands are smeared by 0.1 eV, and their lifetimes, which would smooth peaks and dips, are left out.", "A reflectance is a flat surface's at normal incidence, and the colour is that of its mirror reflection in daylight. They and ε are means over polarisations. The film is free-standing and has that mean ε, and the sunlight is AM1.5G. The sphere is far smaller than the wavelength, and a value for a range is a mean over photon energy.", "The lowest plasmon is taken as the first energy at which ε₁ rises through zero with an ε₂ under 2, or under 5 if that zero is sharp. The strongest peak of energy loss can lie far higher."], "structure": {"cell": {"a": 3.904, "c": 5.513}, "sites": [["Y", "1a", 0, 0, 0], ["Sc", "1d", 0.5, 0.5, 0.5], ["P", "1b", 0, 0, 0.5], ["P", "1c", 0.5, 0.5, 0]], "relaxed_in": "r²SCAN", "starting_structure": "a calculated one from the Alexandria database"}, "values": {"unscreened_plasma_energy_of_free_electrons_eV": 2.02, "least_unscreened_plasma_energy_over_polarisations_eV": 1.95, "polarisation_of_plasmon_and_onset": "none, as they are those of the mean ε", "lowest_plasmon_eV": 0.54, "interband_onset_eV": null, "width_of_clear_window_above_plasmon_eV": 0.0, "reflectance_percent": {"450 nm": 38, "550 nm": 39, "633 nm": 40, "650 nm": 40}, "permittivity_at_633_nm": {"ε1": 8.2, "ε2": 12}, "interband_ε2": {"0.5 eV": 1.6, "0.75 eV": 1.0, "1 eV": 6.9, "1.25 eV": 14, "1.5 eV": 14, "2 eV": 12, "3 eV": 11, "5 eV": 7.3}, "colour_CIELAB": {"L*": 69, "a*": 1, "b*": 1, "C*": 2}, "sunlight_absorbed_by_an_opaque_piece_percent": 60, "daylight_through_a_10_nm_film_percent": 35, "width_of_hyperbolic_range_eV": 0.0, "absorption_of_a_small_sphere_in_water_um2_per_um3": {"400 to 700 nm": 13, "700 to 1350 nm": 4.1}, "mean_interband_ε2_from_800_to_2500_nm": 7.6}, "ground_state": {"method": "r²SCAN", "program": "dft", "energy_above_hull_meV_per_atom": 55, "magnetic_order": "none"}, "notes_on_the_results": {"notes": ["The free electrons' plasma energy is 2.02 eV (2.0 across c and 2.2 along c). With the transitions between bands, the lowest plasmon lies at 0.54 eV, where the mean ε₁ rises through zero and ε₂, with the free electrons' part, is 3.7. With such a loss a zero counts only if its width is under a fifth of its energy, and this one's width is 0.10 eV, which depends on the assumed damping. By axis, the lowest plasmons are: 0.55 eV across c and 0.54 eV along c.", "Up to 8 eV, the mean ε₂ of the transitions between bands has local peaks of 15 at 1.4 eV and 9.5 at 5.9 eV. It is already over 1 at 0.3 eV, the lowest energy that is looked at, so no onset is given. It is over 1 at the plasmon, so no clear window, in which it would stay under 1, opens there.", "Between 0.5 and 5 eV, a small sphere of it in water absorbs with its most prominent peak at 0.51 eV, where its cross-section for each volume is 12 μm² per μm³ and ε is −2.9 + 4.4i for the polarisation that absorbs most. By 5 eV that cross-section has risen further, to 46. The sphere's plasmon needs ε₁ near −3.5 and a small ε₂."]}, "run_times": {"this_property": ["r²SCAN single point with independent-particle optics (4 atoms, 720 k-points, 180-point k-mesh for the optics, 53 bands, k·p interpolation between the k-points): 21 s on 4 vCPUs (AMD EPYC)."]}}